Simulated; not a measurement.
{"formula": "Ta2CoNiIr2Zn2", "space_group": "P-4m2", "property": "magnetic ground state among collinear orders", "method": {"name": "r²SCAN", "program": "dft", "known_error": "On metals of V to Ni other than oxides and halides in our tests, it told rightly whether a magnet has a net moment or is an antiferromagnet in 82 of 96, made strong magnets' net moments 14% too large on average, and gave moments to 13 of 22 that have no magnetic order. Its competing phases and elements may have used any of our builds. Put on one zero, their energies agreed within 0.13 meV per atom in nine of ten, but about one magnetic run in fifty ended in another state."}, "notes": ["The moments are spins alone, and a site's is that within a sphere whose radius is about 0.4 of its atom's shortest bond.", "A label such as Ir2 counts that element's sites, in the structure's order.", "The values with spin–orbit coupling rest on a further run, with no atom moved and the spins started along c. All the others leave it out.", "r²SCAN puts the magnetic metals Cr, Fe and Co too low in energy beside many of their compounds, so one that has been made can seem unstable, most of all where that element is among its competing phases.", "Plain r²SCAN's moments in the antiferromagnetic metals that we tested were about right where the measured ones are large, but 1 to 2 μB too high where those are about 2 μB or less. Plain r²SCAN also gives moments, small or large, to many metals that have no magnetic order."], "caution": "Some of these results are doubtful; see the notes after them.", "values": {"magnetic_order": "antiferromagnetic", "kind_of_order_is_decided_in_this_method": true, "net_moment_μB_per_formula_unit": 0.0, "site_moments_μB": {"Co": [1.58, -1.58], "Ir2": [0.1, -0.1]}, "with_spin_orbit": {"sizes_of_spin_moments_μB": {"Co": 1.57, "Ni": 0.0}, "net_spin_moment_μB_per_formula_unit": 0.0}, "without_it_on_the_same_k_points": {"sizes_of_spin_moments_μB": {"Co": 1.57, "Ni": 0.2}, "net_spin_moment_μB_per_formula_unit": 0.35}, "list_of_orders": [{"order": "the ground state's order (spins opposed in all of the Co–Co pairs at 4.31 Å and none at 6.07 Å)", "energy_meV_per_magnetic_atom": -23}, {"order": "parallel spins", "energy_meV_per_magnetic_atom": 0}, {"order": "spins opposed in all of the Co–Co pairs at 4.31 Å and all at 6.07 Å", "energy_meV_per_magnetic_atom": 38}, {"order": "spins opposed in none of the Co–Co pairs at 4.31 Å and all at 6.07 Å", "energy_meV_per_magnetic_atom": 49}]}, "structure": {"cell": {"a": 4.303, "c": 6.089}, "sites": [["Ta", "2g", 0, 0.5, 0.2497], ["Co", "1a", 0, 0, 0], ["Ni", "1c", 0.5, 0.5, 0.5], ["Ir", "1b", 0.5, 0.5, 0], ["Ir", "1d", 0, 0, 0.5], ["Zn", "2g", 0, 0.5, 0.7501]], "relaxed_in": "r²SCAN", "starting_structure": "a calculated one from the Open Quantum Materials Database"}, "ground_state": {"method": "r²SCAN", "program": "dft", "energy_above_hull_meV_per_atom": 19}, "notes_on_the_results": {"notes": ["By their coarse meshes of k-points, the list's energies can be several meV off.", "Spins are opposed in all of the Co–Co pairs at 4.30 Å and in none at 6.09 Å. The spins form alternating (110) layers, 3.0 Å apart.", "This is the lowest state found from seven collinear starts. The list's distances and energies, per Co, are from rougher runs with fewer k-points, on the structure relaxed from parallel spins. With the two compared states relaxed and with the full k-points, this state lies 20 meV per Co below parallel spins. The list leaves out further states, from +93 up."]}}